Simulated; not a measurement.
{"material": "amorphous Pd₄₀Cu₃₀P₂₀Ni₁₀", "nominal_atomic_percent": {"Cu": 30.0, "Ni": 10.0, "P": 20.0, "Pd": 40.0}, "how_its_cells_were_made": "The learned potential PET-MAD-S 1.6 cooled 6 melts of about 100 atoms (starting temperature 1500 to 1600 K) at 16 to 18 K/ps, with its pressure corrected to DFT's, to 45% of their starting temperature, and then to 300 K in a few ps. VASP, in r²SCAN at one k-point, without spin, then relaxed each glass's atoms and volume at 0 K. So fast a quench leaves more disorder than a real glass has, and the composition may really crystallise or unmix.", "cell": "Number 3 of 6. One cell's values scatter about the glass's.", "atoms_in_the_cell": {"Cu": 30, "Ni": 10, "P": 20, "Pd": 40}, "structure": {"method": "A learned potential's quench, relaxed in r²SCAN by VASP.", "cubic_cell_side_angstrom": 11.014, "positions_angstrom": {"Cu": [[5.1, 5.05, 1.85], [1.83, 5.06, 5.69], [1.0, 2.4, 2.05], [2.68, 5.62, 8.02], [7.68, 8.35, 4.07], [3.85, 5.24, 10.39], [3.46, 3.02, 5.85], [0.97, 7.59, 5.57], [9.33, 6.15, 0.54], [10.36, 4.9, 5.17], [7.66, 5.83, 4.38], [2.1, 9.49, 8.49], [10.58, 4.01, 0.88], [9.96, 3.24, 7.08], [4.34, 0.27, 10.67], [2.03, 3.25, 7.8], [5.5, 9.49, 4.56], [9.37, 9.82, 2.87], [9.4, 4.96, 2.77], [0.96, 2.78, 5.35], [0.6, 9.42, 3.81], [4.83, 1.46, 7.37], [3.3, 7.65, 6.62], [2.37, 4.35, 1.22], [11.0, 7.29, 9.86], [0.66, 6.12, 1.41], [5.54, 6.99, 5.27], [9.48, 9.49, 5.34], [8.83, 1.03, 8.92], [6.39, 0.6, 9.34]], "Ni": [[2.82, 0.79, 8.67], [2.74, 0.88, 1.44], [0.38, 1.22, 8.02], [8.07, 8.12, 1.58], [2.46, 7.34, 9.77], [10.27, 8.26, 7.5], [0.97, 4.59, 3.32], [2.13, 2.59, 10.34], [4.53, 10.28, 2.35], [6.33, 3.13, 10.02]], "P": [[2.14, 1.17, 6.56], [9.5, 6.86, 5.97], [6.72, 9.75, 2.39], [2.3, 9.98, 2.45], [4.27, 2.24, 9.48], [1.58, 0.48, 10.49], [6.84, 1.86, 5.6], [10.47, 3.06, 3.59], [6.88, 4.96, 8.9], [8.07, 1.95, 10.91], [7.39, 6.09, 2.15], [5.39, 8.77, 6.78], [4.45, 7.67, 10.47], [9.88, 10.42, 7.64], [9.06, 8.35, 10.65], [1.32, 7.48, 7.88], [0.15, 3.28, 9.0], [4.54, 1.45, 2.48], [4.11, 5.38, 6.23], [1.6, 6.68, 3.44]], "Pd": [[6.38, 0.84, 1.14], [10.54, 0.81, 4.11], [0.8, 10.2, 6.33], [4.92, 1.06, 4.71], [2.59, 9.46, 0.18], [4.74, 4.05, 8.12], [3.2, 3.11, 3.3], [3.17, 6.93, 1.34], [7.59, 0.2, 4.0], [6.2, 2.92, 3.0], [0.33, 10.97, 1.57], [3.71, 5.69, 3.92], [8.68, 10.57, 0.44], [4.4, 2.9, 0.67], [8.44, 3.22, 4.67], [3.62, 10.27, 6.34], [7.26, 2.63, 7.67], [9.06, 1.0, 6.29], [7.62, 4.09, 1.04], [2.25, 0.61, 4.19], [5.32, 6.76, 8.31], [6.05, 9.2, 0.16], [10.94, 5.6, 7.65], [9.02, 1.91, 2.07], [5.62, 7.54, 2.63], [6.64, 10.74, 6.8], [10.13, 7.26, 3.7], [6.33, 6.29, 10.88], [3.12, 8.43, 3.99], [7.58, 8.0, 6.62], [10.87, 10.0, 9.73], [8.03, 9.52, 8.91], [8.98, 3.89, 9.63], [5.86, 4.08, 5.43], [8.07, 5.15, 6.85], [10.81, 8.41, 1.18], [10.57, 1.77, 10.67], [8.54, 6.68, 9.07], [1.18, 5.04, 10.08], [4.64, 9.46, 8.86]]}}, "density": {"method": "The volume that VASP's r²SCAN gave after the learned potential's quench.", "known_error": "Against 31 measured amorphous metals it was 3% high on average, and its root-mean-square error in a change was 9%.", "g_per_cm3": 9.16}, "resistivity": {"method": "Calculated by the Kubo–Greenwood formula, in r²SCAN without spin, by our plane-wave PAW DFT code, at 500 eV on a shifted 3×3×3 mesh. The formula's delta function is broadened to a half-width of 0.1 eV at 1/e of its height. The conductivity is averaged over the axes. The structure is VASP's relaxed one, with no thermal motion, so the temperature enters only by the Fermi function. Spin–orbit coupling, localisation beyond the cell, and a real sample's impurities, voids and surfaces are left out.", "known_error": "It narrowly missed our bar on 93 measured amorphous metals with under 40% of Mn, Fe and Co. It was about 10% low on average, and the root-mean-square error of the logarithm was 26% (32% among films), against 53% for one constant. By a split made afterwards, the 71 that are based on transition metals give 21% against 28%, with 83% of clearly different pairs in the right order, where our bar is 85%. All ten that measure over 300 µΩ cm came out at 0.4 to 0.7 of that. Only one of the 93 held nitrogen, and none was a boride or phosphide of an early transition metal.", "cautions": ["Some of these results are doubtful; see the notes after them."], "at_300_k_microohm_cm": 161.0, "at_other_broadenings_microohm_cm": {"0.05 eV": 194.0, "0.2 eV": 156.0, "0.4 eV": 159.0}, "notes_on_the_results": {"cautions": ["Halving or doubling the broadening changes it by over a fifth, so it isn't converged.", "Among the checked alloys that were calculated at 100 to 200 µΩ cm, one constant did as well as this method (22%), so a small difference from another such alloy may not be real."]}}, "density_of_states": {"method": "Our sums over the same levels, in r²SCAN without spin, by our plane-wave PAW DFT code, each broadened by exp(−x²/s²) with s = 0.15 eV, and counting both spins.", "known_error": "It wasn't checked against measurements. A measured Sommerfeld coefficient is larger than the bare one, by the electrons' coupling to vibrations and spins.", "at_the_fermi_level_per_ev_and_atom": 0.36}, "run_times": ["r²SCAN ground state and Kubo–Greenwood sums in our DFT code (100 atoms): 240 s on 16 vCPUs (AMD EPYC)."]}